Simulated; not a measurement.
{"formula": "NbVPt2", "space_group": "Cmmm", "property": "Bader charges", "method": {"name": "r²SCAN, with Bader's analysis of the density", "program": "our DFT code", "known_error": "In our tests on over 100 crystals, our DFT code's and VASP's mean charges of an element differed by 0.01 e in the median, and by about 0.3 e at most, in perchlorates, where our DFT code's match a calculation with all the electrons."}, "notes": ["A Bader charge is not an oxidation state: in a salt it's usually smaller, and in an alloy it also counts how the atoms share the space.", "Our own script averages the atoms' charges, and gives any maximum of the density on a bond between two like atoms of a non-metal or metalloid to those atoms.", "Electrons between the atoms, as in an electride, count as an atom's unless the density has a maximum there.", "The values leave out spin–orbit coupling.", "The remaining notes are on the crystal's structure and ground state.", "r²SCAN can give a metal moments that are too large, or that the real one lacks, and can choose the wrong order."], "values": {"mean_charges_e": {"Nb": 1.17, "V": 1.09, "Pt": -1.13}, "mean_basin_volumes_Å3": {"Nb": 12.9, "V": 10.4, "Pt": 19.1}}, "structure": {"cell": {"a": 5.551, "b": 8.028, "c": 2.755}, "sites": [["Nb", "2a", 0, 0, 0], ["V", "2b", 0.5, 0, 0], ["Pt", "4f", 0.25, 0.25, 0.5]], "relaxed_in": "r²SCAN", "starting_structure": "a calculated one from the Alexandria database"}, "ground_state": {"method": "r²SCAN", "program": "our DFT code", "energy_above_hull_meV_per_atom": 47, "magnetic_order": "antiferromagnetic"}, "repeats": [{"of": "Bader's analysis", "report": ["The program critic2 divided VASP's r²SCAN density of our DFT code's structure among the atoms by Bader's method.", "Bader charges, in e, as each element's mean: Nb +1.15, V +1.06 and Pt −1.11."]}], "run_times": {"this_property": ["Our DFT code, r²SCAN single point with Bader charges (8 atoms, 2,560 k-points, spin-polarised): 2.1 min on 16 vCPUs (Intel Xeon)."]}}